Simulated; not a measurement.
{"formula": "Ba3ZnRuIrO9", "space_group": "P-3m1", "property": "relaxed structure and formation energy", "method": {"name": "r²SCAN", "program": "The DFT code, and the DFT code for spin–orbit coupling, in r²SCAN's locally collinear form", "known_error": "On oxides and halides in our tests, it missed measured formation enthalpies by 0.07 eV per atom and volumes by 1% on average. Its competing phases and elements may have used any of our builds. Put on one zero, their energies agreed within 0.13 meV per atom in nine of ten, but about one magnetic run in fifty ended in another state."}, "notes": ["A learned potential took the relaxation's first steps, and DFT finished it. No distortion of lower symmetry was looked for, except any that an order of spins or orbitals brings, so the crystal may be unstable against one.", "The values with spin–orbit coupling rest on a further run, with no atom moved and the spins started along c. All the others leave it out.", "The hull is built from a list of measured and predicted phases of these elements, in the same method. Most of those were relaxed by a learned potential and then loosely by DFT, which in a few left the potential's cell as it was.", "In our tests the cohesive energies of 22 transition metals missed by 0.4 eV per atom on average, and a compound carries its elements' errors in proportion.", "A label such as Ba1 counts that element's sites, in the structure's order.", "Our list of phases has no other structure of this formula, so none was compared.", "The relaxed crystal is itself among the listed phases, one from the Materials Project.", "Its gap is called direct or indirect in the zone of the magnetic cell, which is twice as large as the crystal's primitive cell and folds its bands.", "Its two gaps alone don't show whether spin–orbit coupling has inverted the bands.", "The magnetic orders were compared without spin–orbit coupling, which is strong on Ru and Ir, and can change which is lowest.", "r²SCAN can choose the wrong magnetic order, or give one to a crystal that really has none."], "caution": "Some of these results are doubtful; see the notes after them.", "structure": {"cell": {"a": 5.78, "c": 14.242}, "sites": [["Ba", "2c", 0, 0, 0.2488], ["Ba", "2d", "1/3", "2/3", 0.0877], ["Ba", "2d", "1/3", "2/3", 0.4108], ["Zn", "1a", 0, 0, 0], ["Zn", "1b", 0, 0, 0.5], ["Ru", "2d", "1/3", "2/3", 0.6533], ["Ir", "2d", "1/3", "2/3", 0.8443], ["O", "6i", 0.1716, 0.8284, 0.5835], ["O", "6i", 0.1706, 0.8294, 0.9171], ["O", "6i", 0.484, 0.516, 0.7496]], "relaxed_in": "r²SCAN", "before_relaxation": {"source": "a calculated one from the Materials Project", "space_group": "P-3m1", "cell": {"a": 5.854, "c": 14.348}, "sites": [["Ba", "2c", 0, 0, 0.249], ["Ba", "2d", "1/3", "2/3", 0.085], ["Ba", "2d", "1/3", "2/3", 0.4135], ["Zn", "1a", 0, 0, 0], ["Zn", "1b", 0, 0, 0.5], ["Ru", "2d", "1/3", "2/3", 0.6575], ["Ir", "2d", "1/3", "2/3", 0.8399], ["O", "6i", 0.1725, 0.8275, 0.5842], ["O", "6i", 0.1721, 0.8279, 0.916], ["O", "6i", 0.4883, 0.5117, 0.7497]]}}, "values": {"formation_energy_eV_per_atom": -2.034, "energy_above_hull_meV_per_atom": 5, "cohesive_energy_eV_per_atom": 5.14, "band_gap_eV": 0.15, "gap_is_direct": true, "least_direct_gap_eV": 0.15, "density_g_per_cm3": 7.37, "volume_Å3_per_atom": 13.73, "magnetic_order": "antiferromagnetic", "kind_of_order_is_decided_in_this_method": true, "net_moment_μB_per_formula_unit": 0.0, "formation_energy_with_spin_orbit_eV_per_atom": -2.044, "band_gap_with_spin_orbit_eV": 0.07, "dimensions_of_bonding": 3, "is_polar": false, "nearest_neighbours_Å": {"Ru–O": 1.9, "Ir–O": 1.93, "Zn–O": 2.08, "Ba–O": 2.89}, "neighbours": {"Ba1, Ba2 and Ba3": "12 O at 2.89 to 2.95 Å", "Zn1 and Zn2": "6 O at 2.08 to 2.09 Å [ZnO₆ octahedron]", "Ru": "6 O (3 at 1.90 and 3 at 2.04 Å) [RuO₆ octahedron, angles 80 to 95°]", "Ir": "6 O (3 at 1.93 and 3 at 2.02 Å) [IrO₆ octahedron, angles 80 to 94°]", "O1": "1 Ru at 1.90 Å, 1 Zn at 2.09 Å (Ru–O–Zn 177°) and 4 Ba (2 at 2.89 and 2 at 2.94 Å)", "O2": "1 Ir at 1.93 Å, 1 Zn at 2.08 Å (Ir–O–Zn 178°) and 4 Ba (2 at 2.89 and 2 at 2.92 Å)", "O3": "1 Ir at 2.02 Å, 1 Ru at 2.04 Å (Ir–O–Ru 84°) and 4 Ba (2 at 2.89, 1 at 2.93 and 1 at 2.95 Å)"}, "shortest_distances_of_other_pairs_Å": {"Ru–Ir": 2.72, "Ba–Ru": 3.45, "Ba–Ir": 3.47, "Ba–Zn": 3.54, "Zn–Ru": 3.99}, "lowest_mixture_of_other_formulas": [{"formula": "Ba3ZnRu2O9", "space_group": "P6_3/mmc", "share_of_atoms": 0.5, "formation_energy_eV_per_atom": -2.135, "structure_is_from": "the Materials Project"}, {"formula": "Ba4ZnIr3O12", "space_group": "R-3m", "share_of_atoms": 0.333, "formation_energy_eV_per_atom": -1.913, "structure_is_by_analogy": true}, {"formula": "Ba2ZnIrO6", "space_group": "Fm-3m", "share_of_atoms": 0.167, "formation_energy_eV_per_atom": -2.004, "structure_is_from": "Alexandria"}], "energy_above_that_mixture_meV_per_atom": 5}, "notes_on_the_results": {"notes": ["Through its 12 O, Ba1 shares faces with 6 Ba, 2 Zn, 3 Ru and 3 Ir, and corners with 12 Ba. Through its 12 O, Ba2 shares faces with 7 Ba, 3 Zn and 4 Ir, and corners with 9 Ba and 3 Ru. Through its 12 O, Ba3 shares faces with 7 Ba, 3 Zn and 4 Ru, and corners with 9 Ba and 3 Ir. Through its 6 O, Zn1 shares faces with 8 Ba, and corners with 6 Ir. Through its 6 O, Zn2 shares faces with 8 Ba, and corners with 6 Ru. Through its 6 O, Ru shares faces with 7 Ba and 1 Ir, and corners with 3 Ba and 3 Zn. Through its 6 O, Ir shares faces with 7 Ba and 1 Ru, and corners with 3 Ba and 3 Zn.", "The formation energy is relative to bcc Ba, hcp Zn, hcp Ru, fcc Ir and O₂ molecules.", "In its magnetic order, a distortion strains the crystal by up to 0.3% and shifts atoms by up to 0.02 Å, which is averaged out in the structure that is given. Before that averaging, Ir has 6 O at 1.92 to 2.04 Å.", "Without a U, the gap in r²SCAN of a compound with moments on an open d shell can be several times too narrow.", "The two runs' gaps are 0.07 eV with the coupling and 0.16 eV without it. The gap with the coupling is given as it stands, so its difference from the ground state's own gap includes the change of PAW data. With the coupling, single spins ended up to 22° from their starting order and axis, so its changes include that. The spins' common axis was held where it started, and another may be lower in energy.", "With spin–orbit coupling, Ir's spin density can point many ways within each atom, and r²SCAN has no unique form for that. The run with it takes the locally collinear form, which follows the spin's direction at each point. The gap and Ir's spin can depend strongly on that choice, and on the code. The projected form, which is the DFT code's default and takes only the spin along one axis, tends to give narrower gaps, and the multicollinear form wider ones. None is known to be the most accurate. We haven't tested this form's energies or densities of states against another code."]}, "run_times": {"relaxation_and_ground_state": ["The learned potential PET-MAD, first guess at the structure, which DFT may not use (30 atoms): 16 s on 4 vCPUs (AMD EPYC).", "r²SCAN single point, 2 runs (30 atoms): 26 s (72 k-points, light settings) and 32 s (36 k-points, spin-polarised) on 4 vCPUs (AMD EPYC).", "r²SCAN single point, 21 runs (spin-polarised): from 17 s (30 atoms, 72 k-points, light settings) to 54 s (60 atoms, 64 k-points) on 16 vCPUs (AMD EPYC), summing to 11 min.", "r²SCAN relaxation, 3 runs (spin-polarised): from 3.5 min (30 atoms, 50 k-points, 11 steps) to 17 min (60 atoms, 64 k-points, 8 steps) on 16 vCPUs (AMD EPYC), summing to 34 min.", "r²SCAN relaxation, 2 runs (spin-polarised): 33 s (30 atoms, 144 k-points, 2 steps) and 2.1 min (60 atoms, 64 k-points, 6 steps) on 16 vCPUs (AMD EPYC).", "r²SCAN single point with band energies, 2 runs (60 atoms, 64 k-points, spin-polarised): 71 s (bands at 18 k-points) and 2.5 min (bands at 79 k-points) on 16 vCPUs (AMD EPYC).", "r²SCAN single point with band energies (60 atoms, 15 k-points, bands at 8 k-points, spin-polarised): 67 s on 16 vCPUs (Intel Xeon).", "r²SCAN+SOC single point with band energies (60 atoms, 15 k-points, bands at 8 k-points, with a search for the band edges over many further k-points): 16 min on 16 vCPUs (Intel Xeon).", "Together these used 18 vCPU-hours."]}}